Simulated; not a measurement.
{"material": "amorphous SiO₂/largely crystalline HfO₂ with an oxide layer of 75% Ti and 25% Pr", "family": "dipole layers between amorphous silica and largely crystalline hafnia", "design": {"dopant": "Ti", "codopant": "Pr", "share": 25}, "added_cations_1e14_per_cm2": {"Pr": 1.81, "Ti": 5.44}, "method": "Learned potentials made this structure. NEP89 quenched the two films, and PET-MAD relaxed them, and then, with every mass set to 25 u, melted the middle of the stack at 5000 K, held it at 3200 K for 4.5 ps, cooled it to 1400 K in 9 ps and then to 100 K, and relaxed it. r²SCAN in our DFT code at 500 eV (PAW, Γ point, dipole correction) then relaxed it for up to 12 steps, towards 0.12 eV/Å. Atoms tagged 0 stayed where the potentials put them, and those tagged 2 moved as one body. The undoped stacks' and crystalline oxides' values were calculated beforehand in our DFT code, with the same PAW files. A threshold shift is the vacuum step of a blank, which is the same stack with a layer of HfO₂, less this stack's. The learned potential is poor for open 4f shells, so it melted La in place of Pr, and only the DFT relaxation tells the two apart. There Pr is trivalent, with its 4f electrons held in the core, so their levels are left out of the gap.", "check_against_measurements": "This method missed its check: for six elements, differences between mean shifts were 0.32 V off, where 0.25 was allowed and predicting no change gives 0.44. That supports a large change's direction, and not its size. The other quantities are unchecked. No measured shift was compared for Pr. Measured with Ti alone, in other stacks: about +0.25 V for 1 nm of its oxide (Maeng et al., Applied Physics Letters 96, 082905, 2010).", "limits": "There is no silicon channel, gate metal or fixed charge, and the layer was put at the interface by hand. The potentials have no explicit long-range electrostatics. PET-MAD's energies favour large dipoles more than r²SCAN's do, so it probably exaggerates differences between layers. The slab's free faces can set its gap. The melt's height is fixed by an assumed volume for each oxide, which the added thickness mostly repeats.", "note": "This is one small glass. Its step scatters from glass to glass by 0.6 to 1.2 V, depending on the layer, so only the mean of many is a prediction. A state's shares are as our DFT code divides it among the atoms, and another division would give other shares.", "caution": "Some of these results are doubtful; see the notes after them.", "zero_of_the_shifts": "The blank only adds HfO₂ to HfO₂, which should shift nothing, yet its vacuum step lies 0.26 ± 0.05 V from that of the stack with no layer, for an unknown cause. So the zero of these shifts is unsure by about that much, and those from the blank were mostly more negative than the measured ones. This layer's mean shift is negative from the blank and positive from the stack with no layer, so the calculation doesn't show which way it moves a threshold.", "threshold_shift_of_all_cells_V": {"mean": -0.144, "standard_error": 0.068, "cells": 127, "mean_from_the_stack_with_no_layer": 0.122}, "r2SCAN": {"vacuum_step_hafnia_less_silica_eV": -1.807, "slab_gap_eV": 3.583, "highest_filled_state_shares": {"Si": 0.04, "O": 0.94, "Hf": 0.0, "Pr": 0.0, "Ti": 0.01}, "lowest_empty_state_shares": {"Si": 0.0, "O": 0.21, "Hf": 0.05, "Pr": 0.01, "Ti": 0.73}, "threshold_shift_V": 0.411, "largest_force_left_eV_per_angstrom": 0.072, "dopants": {"Pr": {"effective_coordination_number": 3.95, "oxygen_bond_angstrom": 2.318, "share_of_its_oxygens_on_Si": 0.25, "share_of_its_oxygens_on_Hf": 0.5}, "Ti": {"effective_coordination_number": 4.44, "oxygen_bond_angstrom": 1.879, "share_of_its_oxygens_on_Si": 0.44, "share_of_its_oxygens_on_Hf": 0.52}}, "Si_O_Si_bridges": 41, "oxygens_on_one_Si": 13, "O_O_bonds": 0}, "structure_from_the_learned_potentials": {"cell_angstrom": [10.5, 10.5, 29.0], "elements": "Si O O Si O O O O O O O O O O Si O O O O Si O Si O Si O O O Si O O Si O Si Si O O O O O Si O O Si Si Si Si Si O O O O O O Si Si O O O Si Si Si Si O O O O O O Si Si O O O O Hf O O Hf Hf O O Hf O O O O O Hf Hf O O Hf Hf O O Hf O O O O O Hf O O O Hf Hf Hf O O Hf O O O Hf O O O O O O O O Hf O Hf Hf Hf Hf O O O O O O O O Hf Hf Hf Hf O O O O O Pr O O Ti Ti O O O O Ti Pr O Ti O O Ti O Ti O O O", "tags": "10011111001101001000000010101101100110010001010000011001001111001111100122122122222111111222112121112121222112121222112211221121211122121222111111111111111111111111111", "positions_angstrom": [[5.366, 5.668, 9.933], [6.033, 1.217, 6.304], [3.886, 8.082, 8.62], [2.958, 5.154, 11.673], [0.246, 2.378, 11.323], [10.09, 7.437, 11.29], [10.036, 0.694, 9.619], [6.567, 4.8, 10.645], [4.447, 2.524, 8.03], [1.002, 2.716, 5.267], [3.833, 5.72, 12.855], [8.044, 1.578, 11.113], [8.086, 0.843, 7.989], [1.67, 8.068, 9.866], [3.244, 1.565, 8.56], [6.092, 9.52, 7.836], [2.341, 3.708, 11.92], [9.304, 9.105, 8.038], [6.905, 5.936, 6.032], [1.547, 9.244, 5.871], [5.449, 5.414, 8.283], [9.769, 4.477, 8.499], [0.288, 3.91, 7.399], [2.596, 6.413, 5.994], [5.911, 0.895, 15.1], [10.462, 9.365, 5.591], [7.888, 9.704, 10.124], [6.982, 0.121, 7.006], [4.829, 3.178, 16.179], [3.826, 5.222, 10.301], [2.14, 1.703, 5.882], [7.381, 6.513, 12.513], [4.557, 1.728, 15.566], [4.805, 9.402, 8.807], [7.857, 9.764, 5.938], [9.163, 3.251, 9.354], [5.368, 7.564, 13.719], [8.753, 5.523, 7.809], [1.642, 5.239, 5.396], [1.858, 2.288, 11.318], [5.622, 3.816, 6.131], [9.032, 7.354, 5.975], [8.516, 5.862, 6.245], [4.02, 1.051, 12.834], [4.952, 2.414, 6.48], [9.432, 2.01, 10.405], [9.152, 8.893, 6.403], [4.192, 6.049, 5.974], [2.104, 0.169, 5.33], [2.278, 7.878, 5.289], [9.487, 4.816, 5.384], [2.617, 2.1, 9.918], [1.588, 8.775, 12.591], [5.515, 5.344, 6.647], [2.284, 7.912, 8.371], [5.299, 9.838, 10.273], [2.138, 6.531, 7.549], [2.01, 1.713, 7.518], [8.851, 10.298, 8.997], [1.172, 7.892, 11.389], [10.343, 5.857, 10.996], [7.566, 4.982, 11.935], [3.814, 0.082, 8.398], [1.738, 9.137, 7.474], [0.177, 5.388, 9.513], [7.406, 3.839, 13.04], [5.542, 7.115, 10.788], [5.34, 1.33, 11.988], [6.154, 7.572, 12.261], [0.465, 4.179, 5.809], [3.65, 2.209, 5.532], [6.664, 9.15, 12.433], [7.365, 9.983, 23.667], [2.117, 2.972, 23.684], [7.533, 8.193, 19.528], [2.117, 9.976, 23.672], [4.561, 6.469, 23.733], [2.187, 8.296, 19.539], [5.99, 2.972, 22.193], [9.805, 2.976, 23.73], [7.365, 2.979, 23.66], [0.744, 9.977, 22.2], [9.806, 6.479, 23.724], [3.528, 6.163, 19.494], [9.569, 10.138, 16.604], [1.056, 9.98, 20.119], [3.518, 10.213, 19.342], [2.318, 1.265, 19.644], [7.49, 4.867, 19.663], [2.117, 6.479, 23.683], [4.561, 2.966, 23.728], [0.747, 2.978, 22.209], [10.336, 2.911, 18.162], [6.245, 9.922, 20.101], [10.13, 4.726, 21.915], [4.917, 6.654, 18.161], [2.153, 8.224, 21.721], [9.105, 4.518, 18.513], [7.477, 2.963, 16.223], [8.77, 9.869, 19.454], [7.402, 8.226, 21.715], [0.794, 4.769, 15.698], [10.128, 8.228, 21.909], [1.024, 6.521, 20.023], [2.156, 4.729, 21.727], [8.66, 8.227, 23.297], [3.409, 1.219, 23.306], [4.752, 9.879, 17.753], [6.183, 6.529, 20.022], [7.403, 4.734, 21.711], [7.338, 1.051, 19.511], [4.56, 9.969, 23.731], [7.399, 9.414, 15.201], [9.806, 9.977, 23.723], [8.656, 1.227, 23.294], [7.4, 1.227, 21.709], [0.625, 8.39, 18.225], [8.75, 6.546, 20.004], [10.129, 1.23, 21.91], [4.873, 1.22, 21.909], [6.716, 2.952, 20.005], [3.369, 2.944, 19.373], [4.879, 4.723, 21.918], [3.409, 8.219, 23.306], [8.834, 1.597, 18.221], [2.332, 4.599, 19.623], [8.657, 4.726, 23.298], [10.121, 6.451, 18.436], [5.991, 9.972, 22.198], [0.838, 2.992, 20.054], [3.702, 0.782, 16.595], [8.511, 7.553, 17.764], [2.153, 1.231, 21.721], [4.877, 8.22, 21.915], [7.376, 5.267, 15.303], [7.366, 6.478, 23.677], [3.469, 8.152, 17.962], [0.747, 6.477, 22.206], [5.996, 6.473, 22.203], [3.412, 4.72, 23.311], [7.879, 0.848, 16.043], [6.235, 4.964, 18.083], [0.06, 3.032, 16.248], [1.174, 4.752, 17.953], [4.127, 10.028, 13.433], [8.718, 1.735, 14.475], [2.307, 9.498, 14.731], [6.427, 0.611, 17.736], [4.846, 5.958, 16.222], [5.7, 9.399, 14.45], [10.216, 10.1, 18.263], [1.496, 6.097, 11.6], [2.485, 7.385, 14.969], [4.639, 9.041, 15.815], [2.491, 1.098, 12.215], [6.211, 4.343, 16.367], [8.43, 7.283, 15.463], [0.962, 1.095, 18.145], [8.445, 3.536, 14.548], [9.157, 4.956, 11.527], [9.89, 4.66, 14.279], [6.694, 0.122, 11.203], [6.07, 8.279, 18.053], [3.71, 6.156, 14.693], [2.627, 4.759, 15.047], [3.742, 1.953, 14.175], [10.363, 6.408, 16.366]]}, "structure_after_r2SCAN": {"cell_angstrom": [10.5, 10.5, 29.0], "elements": "Si O O Si O O O O O O O O O O Si O O O O Si O Si O Si O O O Si O O Si O Si Si O O O O O Si O O Si Si Si Si Si O O O O O O Si Si O O O Si Si Si Si O O O O O O Si Si O O O O Hf O O Hf Hf O O Hf O O O O O Hf Hf O O Hf Hf O O Hf O O O O O Hf O O O Hf Hf Hf O O Hf O O O Hf O O O O O O O O Hf O Hf Hf Hf Hf O O O O O O O O Hf Hf Hf Hf O O O O O Pr O O Ti Ti O O O O Ti Pr O Ti O O Ti O Ti O O O", "tags": "10011111001101001000000010101101100110010001010000011001001111001111100122122122222111111222112121112121222112121222112211221121211122121222111111111111111111111111111", "positions_angstrom": [[5.381, 5.605, 9.93], [6.033, 1.217, 6.304], [3.886, 8.082, 8.62], [2.966, 5.077, 11.658], [0.255, 2.33, 11.332], [10.106, 7.386, 11.3], [10.044, 0.678, 9.605], [6.585, 4.726, 10.631], [4.447, 2.524, 8.03], [1.002, 2.716, 5.267], [3.83, 5.652, 12.842], [8.057, 1.547, 11.1], [8.086, 0.843, 7.989], [1.678, 8.05, 9.874], [3.244, 1.565, 8.56], [6.092, 9.52, 7.836], [2.349, 3.641, 11.946], [9.304, 9.105, 8.038], [6.905, 5.936, 6.032], [1.547, 9.244, 5.871], [5.449, 5.414, 8.283], [9.769, 4.477, 8.499], [0.288, 3.91, 7.399], [2.596, 6.413, 5.994], [5.91, 0.71, 15.085], [10.462, 9.365, 5.591], [7.902, 9.665, 10.12], [6.982, 0.121, 7.006], [4.835, 2.96, 16.195], [3.844, 5.149, 10.297], [2.14, 1.703, 5.882], [7.408, 6.411, 12.516], [4.548, 1.523, 15.567], [4.805, 9.402, 8.807], [7.857, 9.764, 5.938], [9.178, 3.24, 9.356], [5.402, 7.447, 13.694], [8.753, 5.523, 7.809], [1.642, 5.239, 5.396], [1.867, 2.228, 11.322], [5.622, 3.816, 6.131], [9.032, 7.354, 5.975], [8.516, 5.862, 6.245], [4.022, 0.921, 12.815], [4.952, 2.414, 6.48], [9.445, 1.988, 10.397], [9.152, 8.893, 6.403], [4.192, 6.049, 5.974], [2.104, 0.169, 5.33], [2.278, 7.878, 5.289], [9.487, 4.816, 5.384], [2.622, 2.103, 9.915], [1.597, 8.682, 12.622], [5.515, 5.344, 6.647], [2.284, 7.912, 8.371], [5.312, 9.804, 10.278], [2.138, 6.531, 7.549], [2.01, 1.713, 7.518], [8.848, 10.293, 8.995], [1.19, 7.831, 11.392], [10.353, 5.811, 10.997], [7.588, 4.884, 11.919], [3.814, 0.082, 8.398], [1.738, 9.137, 7.474], [0.18, 5.381, 9.506], [7.414, 3.717, 12.998], [5.569, 7.045, 10.78], [5.36, 1.254, 12.017], [6.193, 7.482, 12.246], [0.465, 4.179, 5.809], [3.65, 2.209, 5.532], [6.692, 9.06, 12.42], [7.386, 9.74, 23.617], [2.138, 2.729, 23.634], [7.537, 7.957, 19.477], [2.138, 9.733, 23.622], [4.581, 6.226, 23.683], [2.186, 8.062, 19.492], [6.01, 2.729, 22.143], [9.825, 2.733, 23.68], [7.385, 2.736, 23.61], [0.765, 9.734, 22.15], [9.827, 6.236, 23.674], [3.541, 5.883, 19.441], [9.575, 9.92, 16.561], [1.058, 9.745, 20.074], [3.522, 9.98, 19.308], [2.322, 1.027, 19.592], [7.503, 4.628, 19.611], [2.138, 6.236, 23.633], [4.582, 2.724, 23.678], [0.767, 2.735, 22.159], [10.351, 2.67, 18.101], [6.252, 9.684, 20.044], [10.151, 4.484, 21.865], [4.927, 6.411, 18.128], [2.174, 7.981, 21.671], [9.125, 4.27, 18.492], [7.493, 2.76, 16.162], [8.771, 9.64, 19.404], [7.422, 7.983, 21.666], [0.802, 4.545, 15.656], [10.149, 7.985, 21.859], [1.032, 6.278, 19.97], [2.177, 4.486, 21.678], [8.68, 7.984, 23.248], [3.43, 0.976, 23.256], [4.77, 9.638, 17.729], [6.19, 6.296, 19.974], [7.424, 4.491, 21.662], [7.341, 0.82, 19.452], [4.581, 9.726, 23.681], [7.418, 9.222, 15.176], [9.827, 9.734, 23.674], [8.677, 0.984, 23.245], [7.421, 0.984, 21.659], [0.634, 8.156, 18.178], [8.758, 6.313, 19.959], [10.15, 0.987, 21.861], [4.894, 0.977, 21.859], [6.723, 2.718, 19.963], [3.363, 2.702, 19.315], [4.899, 4.48, 21.868], [3.43, 7.976, 23.256], [8.831, 1.378, 18.168], [2.327, 4.351, 19.572], [8.677, 4.484, 23.248], [10.122, 6.204, 18.389], [6.012, 9.73, 22.148], [0.844, 2.745, 20.006], [3.693, 0.556, 16.576], [8.512, 7.319, 17.73], [2.174, 0.989, 21.671], [4.898, 7.978, 21.865], [7.393, 5.07, 15.268], [7.387, 6.235, 23.627], [3.485, 7.916, 17.945], [0.768, 6.234, 22.156], [6.016, 6.23, 22.153], [3.433, 4.477, 23.261], [7.886, 0.653, 16.001], [6.279, 4.751, 18.026], [0.088, 2.792, 16.193], [1.176, 4.512, 17.894], [4.148, 9.885, 13.38], [8.718, 1.52, 14.421], [2.382, 9.362, 14.745], [6.43, 0.384, 17.694], [4.852, 5.744, 16.194], [5.725, 9.245, 14.417], [10.217, 9.859, 18.217], [1.512, 6.036, 11.581], [2.452, 7.182, 14.997], [4.64, 8.85, 15.775], [2.513, 1.007, 12.165], [6.216, 4.146, 16.313], [8.425, 7.086, 15.434], [0.966, 0.849, 18.09], [8.448, 3.334, 14.491], [9.188, 4.89, 11.541], [9.9, 4.43, 14.236], [6.716, 0.077, 11.209], [6.075, 8.039, 18.0], [3.678, 5.975, 14.69], [2.64, 4.547, 15.0], [3.72, 1.761, 14.191], [10.355, 6.173, 16.325]]}, "notes_on_the_results": {"known_limit": "Where our DFT code holds a lanthanide's 4f shell in the core, it uses pslibrary's PAW files with an added f projector. That projector was set by agreement with VASP, so a repeat in VASP isn't wholly independent. "}, "run_times": ["melt and quench of 2 cells with the learned potential PET-MAD, 64 runs (167 atoms): 2,218 to 6,392 s each on 4 vCPUs (AMD EPYC, Intel Xeon).", "r²SCAN relaxation in our DFT code, 128 runs (167 atoms): 130 to 1,013 s each on 16 vCPUs (AMD EPYC, Intel Xeon).", "HSE06 single point in our DFT code, 4 runs (167 atoms): 500 to 757 s each on 16 vCPUs (AMD EPYC)."]}